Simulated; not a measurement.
{"formula": "RhPd6Cu", "space_group": "P4/mmm", "property": "magnetocrystalline anisotropy and orbital moments", "method": {"name": "r²SCAN with spin–orbit coupling, in the projected form, by second variation, summed by tetrahedra, without the spins' canting", "program": "dft", "known_error": "On 20 ferromagnetic metals in our tests, given their measured structures and orders, it had the measured easy direction for 16 and the anisotropy constant within a factor of two for 10, but another order can reverse its sign. r²SCAN has no unique form for spins that can tilt. On 60 random magnets with small cells, in the DFT code but with smearing, older PAW data and coarser k-meshes, the spin–orbit part in its multicollinear form, which we trust less, differed from the projected form's by a median of 21%, and had the other sign for 6."}, "notes": ["The anisotropy field is 2K/M, the magnetic hardness is √(K/μ₀M²), and the bound on the energy product is for a coercivity as large as that field.", "The anisotropy is for 0 K, and includes the dipolar energy. We haven't tested the orbital moments against measurements.", "An element's sites are numbered as they come in the structure.", "The remaining notes are on the crystal's structure and ground state.", "r²SCAN can give a metal moments that are too large, or that the real one lacks, and can choose the wrong order."], "caution": "The crystal's structure or ground state is in some doubt; see the notes after the results.", "structure": {"cell": {"a": 3.872, "c": 7.723}, "sites": [["Rh", "1a", 0, 0, 0], ["Pd", "1c", 0.5, 0.5, 0], ["Pd", "1d", 0.5, 0.5, 0.5], ["Pd", "4i", 0, 0.5, 0.2533], ["Cu", "1b", 0, 0, 0.5]], "relaxed_in": "r²SCAN", "starting_structure": "a calculated one from the Alexandria database"}, "values": {"anisotropy_constant_MJ_per_m3": 1.0, "anisotropy_energy_meV_per_magnetic_atom": 0.72, "easy_axis": "c", "direction_is_clear_of_the_k_point_error": true, "anisotropy_field_T": 6.9, "magnetic_hardness_parameter": 3.1, "bound_on_the_energy_product_kJ_per_m3": 26, "spin_magnetisation_T": 0.36, "orbital_moments_μB": {"spins along c": {"Rh": 0.1, "Pd1": 0.052, "Pd2": 0.033, "Pd3": 0.044, "Cu": 0.002}, "spins along a": {"Rh": 0.109, "Pd1": 0.048, "Pd2": 0.042, "Pd3": 0.041, "Cu": 0.001}}}, "ground_state": {"method": "r²SCAN", "program": "dft", "energy_above_hull_meV_per_atom": 34, "magnetic_order": "ferromagnetic"}, "notes_on_the_results": {"notes": ["Spin–orbit coupling is added to the collinear state by second variation. In r²SCAN the spin moments within atomic spheres are Rh 1.28, Pd1 0.42, Pd2 0.34, Pd3 0.42, Cu 0.04 μB. The magnetic atoms are taken to be those of Rh.", "The easy axis is c. Spins at right angles to it, along a, cost 0.72 meV per magnetic atom more, so K = 1.00 MJ/m³, to within about 0.10 from the k-points and how they are summed.", "In meV per magnetic atom, the energy along a less that along c is made of +0.58 from spin–orbit coupling in second variation with smearing, +0.14 from removing the smearing and −0.01 from the dipolar fields between the atoms (without a sample's shape). Half the change in each element's spin–orbit energy is Rh +0.56, Pd +0.02, Cu +0.00. That splits what two elements cause together equally between them, and would add up to the first part if second order were exact.", "Orbital moments are means over a site's atoms, projected on orthogonalised (Löwdin) atomic orbitals, in second variation, and positive where parallel to the atom's spin.", "The dipolar part is summed over the spin density of the run without spin–orbit coupling. It leaves out each atom's field on itself, taking an atom to be all the points that lie nearest to it.", "In its projected form, r²SCAN sees the spin density only along the direction that is being tested, so a tilt of the spins away from that direction has no exchange field. Symmetry lets the spins cant when they lie along some of these directions. The projected form leaves out the energy of that canting, which can exceed the whole anisotropy, and reverse its sign.", "The finest k-mesh has 11,664 points. The directions' energies are summed on it by tetrahedra, which have no smearing but converge more slowly with the k-mesh. The density, the spin and orbital moments and the elements' shares have a Gaussian smearing of 0.1 eV. The PAW data and the cutoff, of 495 eV, are the defaults of the DFT code.", "The remaining notes are on the crystal's structure and ground state.", "The ground state leaves out spin–orbit coupling, which is strong on Rh, and can change or remove the moments, and with them the order and any gap."]}, "run_times": {"this_property": ["r²SCAN single point (8 atoms, 432 k-points, spin-polarised): 18 s on 4 vCPUs (Intel Xeon).", "NumPy and SciPy, dipolar sum over the spin density: 4 s on 4 vCPUs (Intel Xeon).", "r²SCAN single point with force-theorem magnetic anisotropy, continued from the converged state, 2 runs (8 atoms, 432 k-points, spin-polarised): 2.6 min (3,456-point k-mesh for the non-self-consistent bands) and 6.7 min (11,664-point k-mesh for the non-self-consistent bands) on 4 vCPUs (Intel Xeon).", "Together these used 39 vCPU-minutes."]}}